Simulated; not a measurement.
{"formula": "Ce2FePt3Si4", "space_group": "P-4m2", "property": "relaxed structure and formation energy", "method": {"name": "r²SCAN", "program": "dft", "known_error": "On magnetic metals in our tests, it missed measured formation enthalpies by 0.08 eV per atom and volumes by 2% on average. Its competing phases and elements may have used any of our builds. Put on one zero, their energies agreed within 0.13 meV per atom in nine of ten, but about one magnetic run in fifty ended in another state."}, "notes": ["A learned potential took the relaxation's first steps, and DFT finished it. No distortion of lower symmetry was looked for, except any that an order of spins or orbitals brings, so the crystal may be unstable against one.", "The values with spin–orbit coupling rest on a further run, with no atom moved and the spins started along c. All the others leave it out.", "The hull is built from a list of measured and predicted phases of these elements, in the same method. Most of those were relaxed by a learned potential and then loosely by DFT, which in a few left the potential's cell as it was.", "In our tests the cohesive energies of 22 transition metals missed by 0.4 eV per atom on average, and a compound carries its elements' errors in proportion.", "The states at the Fermi level are averaged over about 0.1 eV.", "A label such as Pt1 counts that element's sites, in the structure's order.", "Our list of phases has no other structure of this formula, so none was compared.", "r²SCAN leaves the 4f electron of trivalent Ce at the Fermi level, which can make an insulator a metal. A partly filled 4f shell has several states in r²SCAN, and a calculation can end in one that is up to 0.1 eV per atom above the lowest. r²SCAN puts the magnetic metals Cr, Fe and Co too low in energy beside many of their compounds, so one that has been made can seem unstable, most of all where that element is among its competing phases. In our tests, the formation energies of CoSb, Co₂P, Zr₂Co, HfCo₂, FeGe, FeSi and Cr₃Si lay about 0.1 to 0.2 eV per atom above measured ones, but those of Pt's alloys with Cr or Fe (CrPt₃, FePt, FePt₃ and Fe₃Pt) lay about as far below.", "r²SCAN can give a metal moments that are too large, or that the real one lacks, and can choose the wrong order.", "The moment on Ce is the spin alone, without the orbital moment, which opposes the spin and is usually larger."], "caution": "Some of these results are doubtful; see the notes after them.", "structure": {"cell": {"a": 4.224, "c": 9.822}, "sites": [["Ce", "2g", 0, 0.5, 0.2512], ["Fe", "1a", 0, 0, 0], ["Pt", "1b", 0.5, 0.5, 0], ["Pt", "2g", 0, 0.5, 0.6225], ["Si", "1c", 0.5, 0.5, 0.5], ["Si", "1d", 0, 0, 0.5], ["Si", "2g", 0, 0.5, 0.8729]], "relaxed_in": "r²SCAN", "before_relaxation": {"source": "a calculated one from the Alexandria database", "space_group": "P-4m2", "cell": {"a": 4.145, "c": 9.973}, "sites": [["Ce", "2g", 0, 0.5, 0.2447], ["Fe", "1a", 0, 0, 0], ["Pt", "1b", 0.5, 0.5, 0], ["Pt", "2g", 0, 0.5, 0.6271], ["Si", "1c", 0.5, 0.5, 0.5], ["Si", "1d", 0, 0, 0.5], ["Si", "2g", 0, 0.5, 0.8724]]}}, "values": {"formation_energy_eV_per_atom": -1.03, "energy_above_hull_meV_per_atom": 0, "cohesive_energy_eV_per_atom": 5.86, "band_gap_eV": 0.0, "states_at_fermi_level_per_eV_per_atom": 0.55, "unenhanced_sommerfeld_coefficient_mJ_per_K2_per_mol_of_atoms": 1.31, "density_g_per_cm3": 9.8, "volume_Å3_per_atom": 17.52, "magnetic_order": "antiferromagnetic", "kind_of_order_is_decided_in_this_method": true, "net_moment_μB_per_formula_unit": 0.0, "formation_energy_with_spin_orbit_eV_per_atom": -1.028, "band_gap_with_spin_orbit_eV": 0.0, "states_at_fermi_level_with_spin_orbit_per_eV_per_atom": 0.59, "dimensions_of_bonding": 3, "is_polar": false, "nearest_neighbours_Å": {"Pt–Si": 2.43, "Fe–Si": 2.45, "Ce–Si": 3.23}, "neighbours": {"Ce": "8 Si at 3.23 Å, 6 Pt (4 at 3.23 and 2 at 3.25 Å) and 2 Fe at 3.25 Å [1 more Si at 3.71 Å]", "Fe": "4 Si at 2.45 Å, 4 Pt at 2.99 Å and 4 Ce at 3.25 Å", "Pt1": "4 Si at 2.45 Å, 4 Fe at 2.99 Å and 4 Ce at 3.25 Å", "Pt2": "5 Si (4 at 2.43 and 1 at 2.46 Å) and 4 Ce at 3.23 Å", "Si1 and Si2": "4 Pt at 2.43 Å, 4 Si at 2.99 Å and 4 Ce at 3.23 Å", "Si3": "2 Fe at 2.45 Å, 3 Pt (2 at 2.45 and 1 at 2.46 Å) and 4 Ce at 3.23 Å [1 more Ce at 3.71 Å]"}, "shortest_distances_of_other_pairs_Å": {"Pt–Pt": 3.84}, "lowest_mixture_of_other_formulas": [{"formula": "CePt2Si2", "space_group": "P4/nmm", "share_of_atoms": 0.667, "formation_energy_eV_per_atom": -1.177, "structure_is_from": "the Materials Project"}, {"formula": "Ce2PtSi3", "space_group": "P6/mmm", "share_of_atoms": 0.2, "formation_energy_eV_per_atom": -1.058, "structure_is_by_analogy": true}, {"formula": "Fe3Si", "space_group": "Pm-3n", "share_of_atoms": 0.133, "formation_energy_eV_per_atom": -0.217, "structure_is_from": "our own calculations"}], "energy_above_that_mixture_meV_per_atom": -5}, "notes_on_the_results": {"notes": ["The formation energy is relative to fcc Ce, ferromagnetic bcc Fe, fcc Pt and diamond Si.", "The Fe₃Si in the mixture lies 15 meV per atom below a measured form, which is in space group Fm-3m (COD 9015475).", "In its magnetic order, a distortion strains the crystal by up to 0.4% and shifts atoms by up to 0.03 Å, which is averaged out in the structure that is given."]}, "run_times": {"relaxation_and_ground_state": ["The learned potential PET-OMat, first guess at the structure, which DFT may not use (10 atoms): 6 s on 4 vCPUs (AMD EPYC).", "r²SCAN single point, 9 runs: from 12 s (10 atoms, 196 k-points, light settings) to 2.1 min (20 atoms, 98 k-points, spin-polarised, light settings) on 4 vCPUs (Intel Xeon), summing to 7.0 min.", "r²SCAN single point, 5 runs (20 atoms, spin-polarised): from 35 s (108 k-points, light settings) to 71 s (280 k-points) on 16 vCPUs (Intel Xeon), summing to 4.3 min.", "r²SCAN relaxation, 2 runs (spin-polarised): 23 s (10 atoms, 256 k-points, 6 steps) and 82 s (20 atoms, 128 k-points, 5 steps) on 16 vCPUs (Intel Xeon).", "r²SCAN single point with band energies (20 atoms, 280 k-points, bands at 176 k-points, spin-polarised): 3.4 min on 16 vCPUs (Intel Xeon).", "r²SCAN single point with density of states (20 atoms, 75 k-points, 600-point k-mesh for the density of states, spin-polarised): 83 s on 16 vCPUs (Intel Xeon).", "r²SCAN+SOC single point with density of states (20 atoms, 75 k-points, 600-point k-mesh for the density of states): 3.2 min on 16 vCPUs (Intel Xeon).", "Together these used 4.2 vCPU-hours."]}}